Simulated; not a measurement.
{"formula": "C14H13N3O4S", "space_group": "P-1", "property": "refractive index and optical absorption", "method": {"name": "r²SCAN+rVV10 by independent particles, moved to HSE06's gap, without excitons, local fields, phonons or spin–orbit coupling", "program": "dft", "known_error": "In our tests on three crystals of molecules or rare-gas atoms the refractive index was 6 to 9% too high, partly because their relaxed cells are denser than the measured ones."}, "notes": ["Local fields, which are strong in a molecule or a molecular ion, would lower the index most along its bonds, and can halve the birefringence, though they hardly changed a carbonate's.", "The onsets rest on HSE06's gap, which is too narrow in such crystals, and leave out excitons, which lower a real edge and so take back much of that error, or reverse it. In our two tests, that gap lay 0.3 and 0.4 eV above the measured edge of absorption.", "Coordinates of k are in the reciprocal axes of the conventional cell."], "caution": "The crystal's structure or ground state is in some doubt; see the notes after the results.", "structure": {"cell": {"a": 5.517, "b": 10.315, "c": 11.818, "alpha": 94.71, "beta": 93.8, "gamma": 98.72}, "sites": [["C", "2i", 0.0021, 0.3185, 0.0457], ["C", "2i", 0.0623, 0.8565, 0.8335], ["C", "2i", 0.1287, 0.7418, 0.8715], ["C", "2i", 0.1317, 0.0887, 0.1226], ["C", "2i", 0.2009, 0.2679, 0.0017], ["C", "2i", 0.247, 0.4245, 0.5707], ["C", "2i", 0.2619, 0.1517, 0.0409], ["C", "2i", 0.2638, 0.1919, 0.5089], ["C", "2i", 0.3413, 0.3356, 0.9136], ["C", "2i", 0.3395, 0.545, 0.6294], ["C", "2i", 0.3225, 0.5466, 0.2889], ["C", "2i", 0.3684, 0.3147, 0.5759], ["C", "2i", 0.4171, 0.6675, 0.3493], ["C", "2i", 0.4407, 0.4392, 0.3014], ["H", "2i", 0.052, 0.5935, 0.9858], ["H", "2i", 0.0885, -0.0036, 0.3792], ["H", "2i", 0.0771, 0.4113, 0.5168], ["H", "2i", 0.1799, -0.0016, 0.1522], ["H", "2i", 0.1554, 0.5388, 0.2338], ["H", "2i", 0.2812, 0.7014, 0.837], ["H", "2i", 0.2442, 0.6287, 0.6211], ["H", "2i", 0.248, 0.3042, 0.8292], ["H", "2i", 0.3432, 0.1037, 0.5207], ["H", "2i", 0.3541, 0.4425, 0.9276], ["H", "2i", 0.4136, 0.1105, 0.0061], ["H", "2i", 0.3638, 0.3437, 0.258], ["H", "2i", 0.5261, 0.3104, 0.912], ["O", "2i", 0.1674, 0.7706, 0.2349], ["O", "2i", 0.2923, 0.0713, 0.7608], ["O", "2i", 0.2927, 0.8668, 0.4025], ["O", "2i", 0.4029, 0.8542, 0.6922], ["N", "2i", 0.0165, 0.929, 0.6175], ["N", "2i", 0.0781, 0.1906, 0.4368], ["N", "2i", 0.284, 0.7754, 0.3274], ["S", "2i", 0.2226, 0.9328, 0.7269]], "relaxed_in": "r²SCAN+rVV10", "starting_structure": "a measured one from the Crystallography Open Database"}, "values": {"refractive_index_at_long_wavelengths": 1.87, "electronic_permittivity": 3.48, "refractive_index_at_589_nm": 1.97, "refractive_index_at_589_nm_by_polarisation": {"at 43° from c": 1.76, "at 21° from b": 1.99, "at 48° from c": 2.13}, "birefringence_at_long_wavelengths": 0.252, "birefringence_at_589_nm": 0.374, "abbe_number": 8.4, "onset_of_direct_absorption_at_1_per_μm_eV": 2.89, "onset_above_band_gap_eV": 0.09, "onset_of_direct_absorption_at_10_per_μm_eV": 3.04, "direct_absorption_at_589_nm_per_μm": 0, "efficiency_of_an_ideal_solar_cell_0.5_μm_thick_by_direct_absorption_percent": 4.8}, "ground_state": {"method": "r²SCAN+rVV10", "program": "dft", "energy_above_hull_meV_per_atom": 359, "magnetic_order": "none"}, "notes_on_the_results": {"notes": ["Every transition is moved up by 0.81 eV, which makes the least direct gap 2.86 eV, as in HSE06. The band gap in HSE06 is 2.80 eV, and without phonons nothing is absorbed between the two.", "The transition across r²SCAN+rVV10's least direct gap, at a point near k = (0.11, 0.31, −0.02), is weak: its Kane energy 2|p|²/m is 0.03 eV, as a mean over polarisations. The first transition at that point whose mean Kane energy is 1 eV or more lies 1.53 eV higher.", "Some polarisation reaches 1 per μm at 2.86 eV, and each has done so by 3.16 eV. But they don't all reach it at once until 3.94 eV.", "Up to 10 eV, the mean ε₂, smoothed by 0.1 eV, has 5 peaks, of which the lowest in energy and the most prominent are 2.8 at 3.1 eV, 4.0 at 4.3 eV, 1.8 at 4.9 eV and 5.3 at 5.6 eV.", "Sunlight (AM1.5G) offers 3.1 mA/cm² above the band gap of 2.80 eV, of which a film 500 nm thick on a mirror, with no reflection at its front, absorbs 2.1 by direct transitions. With only the radiative loss of a perfect absorber with that gap, a film's efficiency would be 4.8%.", "The remaining notes are on the crystal's structure and ground state.", "Its volume ends 8% smaller than in the measured structure from which it began. The calculation leaves out thermal and zero-point expansion.", "In our tests on crystals of molecules, so narrow a gap in r²SCAN+rVV10 was typically 25 to 40% narrower than HSE06's, which may itself be too narrow."]}, "run_times": {"this_property": ["HSE06 single point with band energies (70 atoms, 16 k-points, bands at 5 k-points): 45 s on 32 vCPUs (Intel Xeon).", "r²SCAN+rVV10 single point with independent-particle optics (70 atoms, 36 k-points, 18-point k-mesh for the optics, 278 bands, k·p interpolation between the k-points): 72 s on 16 vCPUs (AMD EPYC).", "r²SCAN+rVV10 single point with independent-particle optics (70 atoms, 36 k-points, 1 k-point for the optics, 90 empty bands): 44 s on 16 vCPUs (AMD EPYC).", "Together these used 55 vCPU-minutes."]}}